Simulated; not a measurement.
{"formula": "RuSbTe", "space_group": "P2_1", "property": "band gap", "method": {"name": "HSE06, without phonons or spin–orbit coupling, but for the values that name the coupling", "program": "dft", "known_error": "In our tests on 13 compounds of Ru, Rh or Os without moments, to which it gave under 2.3 eV, HSE06's gap was always wider than the measured one, by 0.35 eV on average."}, "notes": ["HSE06's band edges were sought on its k-mesh, at points where the ground state's bands lie at or near their edges, and where its own levels pointed to a narrower gap. So a place that symmetry doesn't fix is usually taken from those bands, and is only rough.", "The change that spin–orbit coupling makes to the gap is from HSE06 made self-consistent with it.", "Coordinates of k are in the reciprocal axes of the conventional cell."], "values": {"band_gap_eV": 1.42, "gap_type": "indirect", "valence_top_at": "zone-boundary point k = (0.5, 0, 0)", "conduction_bottom_at": "near k = (0.19, 0.43, 0.23)", "least_direct_gap_eV": 1.46, "least_direct_gap_at": "zone-boundary point k = (0.5, 0, 0)", "band_gap_with_spin_orbit_eV": 1.36, "least_direct_gap_with_spin_orbit_eV": 1.44}, "measured": ["Measured on RuSbTe (P21/c): band gap 0.5 eV.", "Measured on RuSbTe (P21/c): band gap 0.5 eV (thermal gap, from data above 500 K, resistivity vs temperature)."], "structure": {"cell": {"a": 6.656, "b": 6.569, "c": 6.74, "beta": 114.35}, "sites": [["Ru", "2a", 0.223, 0, 0.4596], ["Ru", "2a", 0.2279, 0.5, 0.9573], ["Sb", "2a", 0.1496, 0.8532, 0.0784], ["Sb", "2a", 0.3554, 0.3592, 0.3706], ["Te", "2a", 0.1552, 0.6339, 0.5729], ["Te", "2a", 0.352, 0.1285, 0.8739]], "relaxed_in": "r²SCAN", "starting_structure": "a calculated one from the Alexandria database"}, "ground_state": {"method": "r²SCAN", "program": "dft", "energy_above_hull_meV_per_atom": 11, "band_gap_eV": 0.94, "band_gap_with_spin_orbit_eV": 0.9, "magnetic_order": "none"}, "notes_on_the_results": {"notes": ["The remaining notes are on the crystal's structure and ground state.", "The crystal lies 11 meV per atom above another structure of this formula, one from our own calculations in space group P2_1/c."]}, "run_times": {"this_property": ["HSE06 single point with band energies, 2 runs (12 atoms): 26 s (20 k-points, bands at 3 k-points) and 48 s (56 k-points, bands at 11 k-points) on 16 vCPUs (AMD EPYC).", "HSE06 single point (12 atoms, 56 k-points): 33 s on 16 vCPUs (AMD EPYC).", "HSE06+SOC single point with band energies (12 atoms, 20 k-points, bands at 3 k-points): 2.1 min on 32 vCPUs (AMD EPYC).", "Together these used 97 vCPU-minutes."]}}